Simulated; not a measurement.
{"material": "amorphous Sb₅₀Ge₁₃Te₂₀Se₁₇", "family": "selector and phase-change alloys", "design": {"base": "Sb", "second": "Ge", "second_percent": 13, "third": "Se", "third_percent": 17, "fourth": "Te", "fourth_percent": 20}, "nominal_atomic_percent": {"Ge": 13.0, "Sb": 50.0, "Se": 17.0, "Te": 20.0}, "method": "One cell of this glass, which learned potentials quenched from the melt and DFT then relaxed. One cell's values scatter about the glass's. The melts were cooled under a load, which was chosen to bring six trial glasses near their measured densities. So fast a quench leaves more disorder than a real glass has, and the composition may really crystallise or unmix. VASP then calculated the cells in r²SCAN+rVV10 at one k-point, without spin. A cell counts as relaxed if no force is over 0.15 eV/Å. A learned potential proposes how the ions follow a strain or a field, and directions in which it slides are pinned. That can leave one cell's modulus a fifth too high. The moduli are Voigt's averages, an upper bound. Neighbours are counted within 0.4 Å of the sum of their covalent radii but not across four-membered rings, and their means are over the atoms. The mean bond length averages each kind of bond's median. The formation energy is from the elements' crystals and molecules, whose runs had their own cutoff and k-meshes, with no correction. The electrons' responses are plain r²SCAN's. The spectrum is of independent electrons on a finer mesh, with the empty bands raised by HSE06's shift. Tauc's line is fitted where α is 100,000 to 400,000 per cm. The index is at 1550 nm, from that spectrum alone. The index leaves out the defects' absorption, below the Tauc gap or under 0.25 eV in r²SCAN. A nearly gapless cell's index can be a fifth from the others'.", "check_against_measurements": {"summary": "Against measurements on chalcogenide films and glasses, this method's mean error, and its root-mean-square error in a change, were: density 3% low and 4% (32 cases, and 1 with no value); Young's modulus 14% low and 20% (32 cases); index 7% high and 11% (18 cases); dielectric constant κ 4% high and 24% (8 cases, and 2 with no value); Tauc gap 22% low and 29% (27 cases). Over amorphous materials of all sorts, they were 1% high and 2% for 50 bond lengths, and 1% high and 13% for 53 coordination numbers. Between like materials the Tauc gap did no better than predicting no change. There were too few cases to judge dielectric constant κ. No formation energy or thermal conductivity was compared.", "properties": {"density": {"bar": "met", "least_change_taken_as_resolved": "10%"}, "Young's modulus": {"bar": "missed, with an error in a change of 20%, against a bar of 13% and 44% for predicting no change", "least_change_taken_as_resolved": "22%"}, "refractive index": {"bar": "missed, with an error in a change of 11%, against a bar of 3.5% and 22% for predicting no change", "least_change_taken_as_resolved": "13%"}, "mean bond length": {"bar": "missed, with an error in a change of 2.7% among films, against a bar of 2% and 22% for predicting no change", "least_change_taken_as_resolved": "4%"}, "mean coordination number": {"bar": "missed, with an error in a change of 13% (15% among films), against a bar of 10% and 69% for predicting no change", "least_change_taken_as_resolved": "17%"}}, "failed": {"Tauc gap, between like materials": "an error in a change of 29%, against a bar of 9% and 24% for predicting no change"}}, "doubts": ["Its gap in r²SCAN is under 0.25 eV on the spectrum's finer mesh, and defect levels often inflate such a cell's ε∞, which here is 21.4."], "atoms_in_the_cell": {"Ge": 13, "Sb": 50, "Se": 17, "Te": 20}, "density_g_per_cm3": 5.668, "youngs_modulus_gpa": 21.236, "mean_coordination": 2.86, "mean_bond_length_angstrom": 2.754, "formation_energy_ev_per_atom": 0.015, "refractive_index": 4.783, "tauc_gap_ev": 0.475, "bulk_modulus_gpa": 19.594, "shear_modulus_gpa": 8.048, "electronic_dielectric_constant": 21.403, "hse06_gap_between_levels_at_gamma_ev": 0.663, "failures": [], "structure_from_the_learned_potential": {"cubic_cell_side_angstrom": 14.556, "positions_angstrom": {"Ge": [[0.724, 9.831, 4.061], [13.819, 7.855, 9.739], [0.635, 7.382, 11.757], [4.274, 5.843, 12.212], [3.056, 7.839, 11.56], [11.743, 11.78, 0.662], [0.08, 13.884, 14.488], [11.0, 9.688, 10.934], [5.397, 4.241, 10.695], [2.235, 6.266, 4.053], [13.505, 4.362, 2.965], [0.116, 7.513, 3.858], [6.666, 14.176, 2.796]], "Sb": [[11.391, 1.806, 5.415], [6.491, 2.397, 6.4], [8.675, 11.206, 8.015], [4.858, 13.71, 11.8], [10.502, 13.595, 4.659], [0.885, 2.663, 2.302], [0.103, 8.837, 14.001], [11.907, 6.036, 9.163], [8.878, 13.9, 6.972], [9.257, 11.668, 10.796], [6.632, 4.86, 4.194], [5.134, 4.96, 6.681], [3.126, 10.305, 2.97], [13.064, 12.812, 5.759], [3.831, 9.82, 13.185], [9.255, 8.748, 14.277], [0.691, 7.597, 7.484], [6.891, 5.677, 8.914], [9.032, 9.605, 3.125], [10.116, 0.576, 10.961], [8.804, 1.949, 14.498], [13.411, 11.38, 3.004], [9.191, 6.049, 13.13], [3.497, 2.079, 13.67], [1.804, 4.802, 6.252], [1.003, 0.81, 7.16], [2.762, 10.961, 9.241], [6.536, 12.439, 0.648], [2.911, 14.417, 2.003], [3.423, 3.268, 9.269], [12.925, 7.071, 5.825], [2.555, 4.802, 14.079], [6.136, 4.637, 0.35], [13.588, 6.697, 1.619], [10.455, 9.023, 7.04], [13.53, 4.309, 5.618], [6.162, 9.882, 7.326], [4.094, 8.083, 4.761], [6.288, 13.635, 5.418], [6.205, 2.646, 12.715], [1.877, 1.934, 11.31], [12.329, 4.224, 11.405], [13.997, 0.741, 4.77], [9.278, 5.271, 5.421], [11.825, 2.047, 0.049], [12.81, 0.893, 11.876], [8.681, 3.672, 7.834], [4.656, 0.948, 8.084], [11.717, 1.433, 8.273], [3.217, 4.402, 2.37]], "Se": [[11.458, 3.32, 2.503], [9.494, 11.793, 1.756], [0.553, 5.046, 11.291], [0.739, 11.895, 1.285], [6.038, 6.826, 13.502], [8.437, 7.678, 6.093], [12.907, 10.065, 9.583], [10.907, 10.414, 4.876], [5.07, 1.324, 2.311], [4.874, 11.227, 10.875], [6.001, 7.245, 3.221], [3.937, 12.682, 0.333], [11.772, 5.657, 13.471], [2.555, 14.018, 10.662], [8.628, 4.992, 0.964], [11.599, 9.393, 13.227], [4.376, 11.757, 7.344]], "Te": [[12.5, 14.351, 1.619], [0.516, 10.318, 6.641], [14.504, 3.169, 14.246], [2.537, 8.114, 0.736], [9.389, 3.259, 11.402], [9.725, 7.517, 10.147], [10.95, 7.389, 2.189], [3.626, 8.239, 9.074], [9.078, 13.952, 13.364], [3.123, 12.995, 4.447], [6.672, 10.87, 4.708], [6.687, 0.119, 9.84], [14.192, 2.843, 8.587], [1.336, 10.889, 12.348], [12.935, 12.764, 12.621], [7.61, 9.824, 12.114], [2.785, 2.262, 5.37], [8.73, 1.175, 2.733], [6.293, 9.743, 1.331], [12.93, 13.493, 8.628]]}}, "structure_relaxed_by_dft": {"cubic_cell_side_angstrom": 14.738, "positions_angstrom": {"Ge": [[0.809, 9.978, 4.091], [14.084, 7.863, 9.864], [0.679, 7.533, 11.935], [4.29, 6.025, 12.461], [3.106, 8.058, 11.787], [11.941, 12.092, 0.973], [14.677, 14.018, 14.634], [11.11, 9.593, 10.858], [5.485, 4.509, 10.857], [2.217, 6.355, 4.112], [13.574, 4.519, 3.045], [0.105, 7.669, 3.883], [6.764, 14.359, 2.8]], "Sb": [[11.621, 1.699, 5.62], [6.641, 2.512, 6.565], [8.865, 11.183, 7.986], [4.827, 14.157, 12.007], [10.613, 13.79, 4.898], [0.837, 2.778, 2.575], [0.095, 9.053, 14.158], [12.298, 5.9, 9.295], [8.906, 13.933, 7.169], [9.254, 11.509, 10.823], [6.55, 5.037, 4.214], [5.136, 5.0, 6.708], [3.242, 10.409, 2.981], [13.078, 12.786, 6.046], [3.804, 10.071, 13.466], [9.329, 8.708, 14.136], [0.856, 7.721, 7.609], [6.841, 5.987, 8.923], [9.356, 9.562, 3.1], [10.232, 0.443, 11.004], [8.811, 1.949, 14.578], [13.749, 11.729, 3.133], [9.244, 5.948, 13.211], [3.536, 2.249, 13.877], [1.758, 4.866, 6.332], [1.287, 0.635, 7.061], [3.073, 11.289, 9.483], [6.403, 12.803, 0.567], [2.949, 14.715, 2.299], [3.499, 3.456, 9.467], [13.251, 7.223, 5.961], [2.473, 4.971, 14.227], [6.154, 4.795, 0.409], [13.76, 6.843, 1.633], [10.75, 8.993, 6.928], [13.627, 4.439, 5.732], [6.311, 9.974, 7.297], [4.084, 8.221, 4.827], [6.436, 13.724, 5.439], [6.228, 2.865, 12.906], [1.923, 2.113, 11.472], [12.48, 4.104, 11.566], [14.137, 0.471, 4.904], [9.268, 5.313, 5.366], [11.911, 2.176, 0.067], [12.794, 0.632, 12.245], [8.735, 4.008, 7.968], [4.755, 1.129, 8.271], [12.099, 1.301, 8.455], [3.18, 4.523, 2.398]], "Se": [[11.545, 3.448, 2.521], [9.636, 11.648, 1.458], [0.513, 5.152, 11.745], [0.853, 12.283, 1.439], [6.043, 7.014, 13.802], [8.664, 7.817, 5.864], [13.061, 10.017, 9.566], [11.154, 10.451, 4.752], [5.156, 1.379, 2.537], [5.006, 11.609, 11.269], [6.026, 7.454, 3.263], [3.832, 13.171, 0.367], [11.787, 5.464, 13.67], [2.573, 14.392, 10.745], [8.669, 5.092, 0.91], [11.701, 9.209, 13.125], [4.735, 12.001, 7.596]], "Te": [[12.591, 14.646, 1.686], [0.835, 10.42, 6.731], [14.719, 2.779, 14.633], [2.495, 8.297, 0.77], [9.586, 3.153, 11.422], [9.96, 7.355, 9.949], [11.02, 7.449, 1.926], [3.78, 8.538, 9.328], [8.872, 14.164, 13.347], [3.181, 13.093, 4.591], [6.803, 11.004, 4.663], [6.738, 0.315, 10.08], [14.647, 2.544, 8.678], [1.289, 11.166, 12.587], [12.705, 12.627, 13.065], [7.669, 9.399, 11.76], [2.855, 2.374, 5.399], [8.882, 1.121, 2.595], [6.32, 10.126, 1.188], [12.982, 13.409, 8.818]]}}, "run_times": ["melt and quench on a learned NEP in LAMMPS, and an anneal on PET-MAD-S 1.6, 6 runs (100 atoms): 942 to 1,284 s each on 4 vCPUs (AMD EPYC, Intel Xeon).", "r²SCAN+rVV10 relaxation in VASP, 6 runs (100 atoms): 536 to 2,963 s each on 16 vCPUs (AMD EPYC, Intel Xeon).", "r²SCAN response to a field in VASP, with no result, 2 runs: 76 to 105 s each on 16 vCPUs (AMD EPYC, Intel Xeon).", "r²SCAN+rVV10 elastic constants in VASP, 6 runs (100 atoms): 945 to 1,601 s each on 16 vCPUs (AMD EPYC, Intel Xeon).", "HSE06 levels in VASP, 4 runs (100 atoms): 183 to 503 s each on 16 vCPUs (AMD EPYC, Intel Xeon).", "r²SCAN optical spectrum in VASP, 4 runs (100 atoms): 439 to 1,228 s each on 16 vCPUs (AMD EPYC, Intel Xeon).", "r²SCAN response to a field in VASP, 2 runs (100 atoms): 3,239 to 5,420 s each on 16 vCPUs (AMD EPYC, Intel Xeon).", "r²SCAN+rVV10 force constants in VASP (100 atoms): 636 s on 16 vCPUs (Intel Xeon)."]}